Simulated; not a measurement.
{"material": "amorphous Hf₀.₅Zr₀.₅O₁.₇₁N₀.₁₉ on Si", "family": "amorphous insulators on silicon, germanium and other cubic channels", "design": {"channel": "Si", "host": "Hf", "guest": "Zr", "share": 0.5, "nitrogen": 0.1}, "what": "one cell of amorphous Hf₀.₅Zr₀.₅O₁.₇₁N₀.₁₉", "formula": "Hf17Zr17N6O59", "method": "Quenched from the melt with the learned potential PET-MAD, which also gave the vibrations, and relaxed with its cell in r²SCAN (our DFT code). The gap with vibrations is from one snapshot, so its difference from the gap at rest is noisy. A gap is at Γ. It passes over one filled level for every 20 anions, and up to as many empty ones that are spread over fewer than ten atoms. The optical permittivity is from r²SCAN in VASP.", "check_against_measurements": {"summary": "This method failed its check, against internal photoemission from one group on 12 channels and photoemission from seven groups on silicon. Between channels, a change in the insulator's conduction edge over the channel's valence edge was 0.68 eV off (root mean square), where 0.5 was allowed and predicting no change gives 0.70. A change of insulator was 0.69 eV off for electrons, against 0.64, and 0.87 for holes, against 0.92. Without silica, both were about twice as far off as predicting no change. Against internal photoemission, the conduction edges of insulators other than silica lay 0.5 eV too low on silicon, on average, and 0.5 eV too high on germanium. Barriers for holes were 0.7 eV too high on average, and Al₂O₃'s and HfO₂'s on silicon 0.9 to 2.3 eV too high. Nine of the alloy channels weren't compared, SiGe among them. The channel's gap, which the barrier for electrons subtracts, is unchecked, as are the density, the permittivity and the bonds.", "properties": {}}, "caveats": ["By our own rule, a cell is partly crystallised if its cations' strongest Bragg peak is over half a perfect crystal's. Glassy ones have 0.15 to 0.4 of it, and some lie between.", "The hybrid's gaps of these glasses can miss those of real films by about 2 eV either way. Silica's is 9.9 eV against a measured 8.9 (Afanas'ev and Stesmans, 2000)."], "quench_ps": 13.8, "partly_crystallised": false, "density_g_cm3": 7.221, "optical_permittivity_zz": 4.644, "gap_ev": {"r2scan": 3.609, "hse06": 4.545, "dielectric_dependent_pbe0": 5.002, "dielectric_dependent_pbe0_with_vibrations": 4.768}, "cations": {"Hf": {"anions_around": 6.471, "median_bond_angstrom": 2.116}, "Zr": {"anions_around": 6.529, "median_bond_angstrom": 2.143}}, "largest_force_left_ev_angstrom": 0.039, "structure_from_learned_potential": {"lattice_angstrom": [[10.905, 0.0, 0.0], [0.0, 10.905, 0.0], [0.0, 0.0, 10.905]], "sites_fractional": [["O", 0.1653, 0.187, 0.4492], ["Zr", 0.3756, 0.8635, 0.6695], ["N", 0.9462, 0.4324, 0.0578], ["O", 0.4521, 0.3896, 0.7638], ["Zr", 0.4105, 0.7472, 0.3913], ["Zr", 0.9864, 0.4606, 0.8604], ["N", 0.5176, 0.6187, 0.3233], ["Zr", 0.4864, 0.1858, 0.735], ["O", 0.4465, 0.3079, 0.0228], ["O", 0.7835, 0.604, 0.1868], ["Hf", 0.384, 0.2292, 0.1923], ["O", 0.8648, 0.436, 0.7119], ["O", 0.2922, 0.935, 0.5013], ["O", 0.2814, 0.119, 0.0832], ["O", 0.7626, 0.2765, 0.06], ["Hf", 0.1248, 0.6917, 0.3358], ["Hf", 0.6956, 0.9991, 0.5602], ["Zr", 0.3263, 0.3972, 0.9049], ["O", 0.0376, 0.8447, 0.402], ["Hf", 0.2557, 0.0677, 0.8999], ["O", 0.0137, 0.9087, 0.6281], ["O", 0.6467, 0.2572, 0.8281], ["O", 0.6318, 0.2055, 0.6052], ["Hf", 0.9111, 0.781, 0.5396], ["N", 0.4651, 0.0702, 0.887], ["O", 0.9523, 0.076, 0.4195], ["O", 0.3618, 0.1919, 0.5935], ["O", 0.2832, 0.2267, 0.8051], ["O", 0.1554, 0.4381, 0.7459], ["Zr", 0.512, 0.8978, 0.9551], ["O", 0.0897, 0.1268, 0.6605], ["O", 0.7565, 0.8419, 0.6486], ["Hf", 0.2362, 0.7204, 0.8897], ["N", 0.0405, 0.6269, 0.4914], ["N", 0.6214, 0.082, 0.4021], ["O", 0.9357, 0.2756, 0.848], ["O", 0.224, 0.6981, 0.7072], ["O", 0.4224, 0.7881, 0.8351], ["O", 0.0435, 0.2482, 0.2049], ["Zr", 0.1102, 0.4129, 0.1583], ["Zr", 0.9684, 0.0179, 0.781], ["Hf", 0.112, 0.0129, 0.5015], ["Hf", 0.1963, 0.2744, 0.6258], ["O", 0.9112, 0.8569, 0.8659], ["O", 0.904, 0.6515, 0.6744], ["O", 0.1083, 0.9903, 0.2474], ["Zr", 0.6887, 0.7101, 0.3162], ["O", 0.3323, 0.575, 0.935], ["Hf", 0.6577, 0.2728, 0.4159], ["Zr", 0.815, 0.9233, 0.0164], ["O", 0.7873, 0.6364, 0.4535], ["O", 0.4603, 0.8896, 0.13], ["O", 0.5706, 0.4394, 0.514], ["O", 0.2394, 0.9469, 0.7629], ["O", 0.6475, 0.0171, 0.0446], ["O", 0.8017, 0.8843, 0.423], ["O", 0.8487, 0.5968, 0.9112], ["Zr", 0.432, 0.081, 0.465], ["Hf", 0.5871, 0.9895, 0.2323], ["O", 0.556, 0.172, 0.178], ["O", 0.0627, 0.3833, 0.5344], ["O", 0.0724, 0.0872, 0.9295], ["Hf", 0.9398, 0.2033, 0.0255], ["O", 0.7317, 0.87, 0.2023], ["O", 0.2999, 0.3925, 0.2358], ["O", 0.2702, 0.6015, 0.4088], ["O", 0.9453, 0.815, 0.1321], ["Hf", 0.9252, 0.9485, 0.2789], ["Zr", 0.4253, 0.4568, 0.3773], ["O", 0.452, 0.2645, 0.3771], ["O", 0.2496, 0.8819, 0.9972], ["O", 0.5559, 0.8553, 0.3692], ["O", 0.8215, 0.3181, 0.5205], ["O", 0.8066, 0.2462, 0.3038], ["Zr", 0.1854, 0.5599, 0.5906], ["O", 0.8871, 0.0588, 0.1371], ["Hf", 0.2632, 0.9492, 0.1725], ["O", 0.6293, 0.4025, 0.2811], ["Zr", 0.8973, 0.502, 0.5349], ["O", 0.3827, 0.0493, 0.2856], ["O", 0.2694, 0.793, 0.2741], ["O", 0.1657, 0.3617, 0.9931], ["O", 0.8313, 0.0885, 0.6647], ["O", 0.3263, 0.4391, 0.5536], ["Zr", 0.5029, 0.5298, 0.6525], ["Hf", 0.6078, 0.1946, 0.9998], ["Zr", 0.9353, 0.6388, 0.0693], ["Hf", 0.79, 0.2649, 0.7103], ["O", 0.0818, 0.6288, 0.9337], ["Hf", 0.7949, 0.4052, 0.2008], ["O", 0.9385, 0.4385, 0.3267], ["O", 0.4313, 0.6998, 0.5765], ["O", 0.6781, 0.8138, 0.9282], ["O", 0.0863, 0.6, 0.1869], ["O", 0.8357, 0.0788, 0.9116], ["Hf", 0.7704, 0.7166, 0.7894], ["O", 0.6369, 0.6051, 0.7381], ["Zr", 0.983, 0.2602, 0.3904], ["N", 0.5138, 0.9889, 0.6257]]}, "structure_after_r2scan": {"lattice_angstrom": [[10.621, -0.032, 0.068], [-0.032, 10.953, -0.197], [0.068, -0.197, 11.101]], "sites_fractional": [["O", 0.1662, 0.1883, 0.4476], ["Zr", 0.3686, 0.8676, 0.6726], ["N", 0.9422, 0.4336, 0.0589], ["O", 0.4574, 0.3901, 0.7606], ["Zr", 0.4053, 0.749, 0.3986], ["Zr", 0.9883, 0.4574, 0.8613], ["N", 0.5215, 0.6212, 0.3332], ["Zr", 0.4881, 0.1795, 0.7352], ["O", 0.4462, 0.3021, 0.0233], ["O", 0.7815, 0.6042, 0.1912], ["Hf", 0.3822, 0.2266, 0.1957], ["O", 0.8704, 0.4353, 0.7106], ["O", 0.2889, 0.9344, 0.5032], ["O", 0.2764, 0.1126, 0.0898], ["O", 0.7609, 0.274, 0.0641], ["Hf", 0.1212, 0.6863, 0.3361], ["Hf", 0.6961, 0.0005, 0.5605], ["Zr", 0.3351, 0.3969, 0.9053], ["O", 0.0221, 0.8364, 0.391], ["Hf", 0.2606, 0.0684, 0.9067], ["O", 0.016, 0.9117, 0.6154], ["O", 0.648, 0.2495, 0.8299], ["O", 0.6346, 0.2079, 0.6044], ["Hf", 0.9065, 0.7799, 0.5392], ["N", 0.4694, 0.0632, 0.8877], ["O", 0.9391, 0.0797, 0.4174], ["O", 0.3656, 0.1998, 0.5933], ["O", 0.2905, 0.2213, 0.8077], ["O", 0.1594, 0.4344, 0.7452], ["Zr", 0.5135, 0.8927, 0.9569], ["O", 0.0886, 0.1301, 0.654], ["O", 0.7546, 0.8451, 0.6539], ["Hf", 0.2361, 0.7172, 0.8898], ["N", 0.0395, 0.6282, 0.4917], ["N", 0.6197, 0.0823, 0.4041], ["O", 0.9316, 0.2762, 0.8495], ["O", 0.2181, 0.6951, 0.7117], ["O", 0.4219, 0.7919, 0.8294], ["O", 0.0452, 0.2515, 0.2014], ["Zr", 0.1117, 0.4142, 0.1544], ["Zr", 0.9762, 0.0174, 0.7754], ["Hf", 0.1069, 0.0144, 0.4858], ["Hf", 0.1955, 0.275, 0.6272], ["O", 0.9203, 0.8587, 0.8594], ["O", 0.9026, 0.6512, 0.6701], ["O", 0.1143, 0.9948, 0.2742], ["Zr", 0.6905, 0.7162, 0.3211], ["O", 0.3401, 0.5763, 0.9298], ["Hf", 0.6563, 0.2723, 0.4172], ["Zr", 0.8246, 0.9238, 0.0137], ["O", 0.7841, 0.6366, 0.4537], ["O", 0.4577, 0.8878, 0.1291], ["O", 0.5801, 0.4385, 0.5151], ["O", 0.2266, 0.9479, 0.77], ["O", 0.6496, 0.0122, 0.0469], ["O", 0.7907, 0.8802, 0.4273], ["O", 0.8496, 0.5975, 0.9085], ["Zr", 0.4272, 0.0827, 0.4642], ["Hf", 0.5857, 0.9916, 0.2317], ["O", 0.556, 0.1696, 0.1761], ["O", 0.0678, 0.3899, 0.5327], ["O", 0.0738, 0.0947, 0.9248], ["Hf", 0.9407, 0.2038, 0.0236], ["O", 0.7388, 0.8772, 0.2062], ["O", 0.3019, 0.3944, 0.2351], ["O", 0.2698, 0.6006, 0.4082], ["O", 0.9517, 0.8165, 0.1244], ["Hf", 0.9183, 0.949, 0.2778], ["Zr", 0.4313, 0.458, 0.3745], ["O", 0.4484, 0.2633, 0.377], ["O", 0.2477, 0.8793, 0.9989], ["O", 0.5473, 0.86, 0.3623], ["O", 0.828, 0.3148, 0.518], ["O", 0.8039, 0.2501, 0.3006], ["Zr", 0.1839, 0.5586, 0.5885], ["O", 0.8989, 0.0577, 0.1351], ["Hf", 0.2616, 0.9439, 0.175], ["O", 0.6191, 0.4011, 0.2834], ["Zr", 0.8933, 0.5031, 0.5358], ["O", 0.3805, 0.0494, 0.2856], ["O", 0.2666, 0.7921, 0.2772], ["O", 0.1667, 0.3637, 0.9884], ["O", 0.8323, 0.0877, 0.6697], ["O", 0.3341, 0.4465, 0.5513], ["Zr", 0.5012, 0.5286, 0.6507], ["Hf", 0.608, 0.1862, 0.9976], ["Zr", 0.9316, 0.6359, 0.0693], ["Hf", 0.7919, 0.2658, 0.7084], ["O", 0.0842, 0.6225, 0.9379], ["Hf", 0.7915, 0.4058, 0.2029], ["O", 0.9402, 0.4396, 0.327], ["O", 0.428, 0.7059, 0.5789], ["O", 0.6832, 0.8077, 0.935], ["O", 0.0857, 0.5995, 0.1852], ["O", 0.8365, 0.0766, 0.9136], ["Hf", 0.7737, 0.7178, 0.7893], ["O", 0.6363, 0.609, 0.7364], ["Zr", 0.9841, 0.2636, 0.3866], ["N", 0.5094, 0.9957, 0.6258]]}, "run_times": ["r²SCAN and HSE06 on the channel's crystal in our DFT code (8 atoms): 26 s on 16 vCPUs (Intel Xeon).", "melt, quench and vibrations of the glass with PET-MAD, 6 runs (99 atoms): 913 to 2,389 s each on 4 vCPUs (AMD EPYC, Intel Xeon).", "r²SCAN relaxation of the glass in our DFT code, 6 runs (99 atoms): 178 to 610 s each on 16 vCPUs (Intel Xeon).", "levels of the glass in our DFT code, once with HSE06 and twice with dielectric-dependent PBE0, 6 runs (99 atoms): 324 to 1,142 s each on 16 vCPUs (AMD EPYC, Intel Xeon).", "melt and quench of the insulator on the channel with PET-MAD, 10 runs (214 atoms): 568 to 1,308 s each on 16 vCPUs (AMD EPYC, Intel Xeon).", "r²SCAN relaxation of the stack in our DFT code, 10 runs (214 atoms): 130 to 380 s each on 16 vCPUs (AMD EPYC, Intel Xeon)."]}